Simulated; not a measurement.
{"material": "amorphous SiO₂", "defect": "interstitial Mg", "method": "These results are calculated by density functional theory, in the hybrid HSE06 unless a key names another functional. The film is modelled by 6 periodic cells, with no surface, which were chosen from 12 for a low energy, a wide gap and few dangling bonds. First the learned potential PET-MAD-S 1.6 quenched them from the melt at about 80 K/ps, with springs to keep hot anions from pairing. r²SCAN then aged each by keeping whichever of over 100 local disturbances lowered it, and r²SCAN+rVV10 relaxed it to zero stress. Plain r²SCAN then relaxed its atoms once more. Each site is a random hollow of a cell. The film only relaxes about the defect, and isn't melted or annealed with it, so an impurity that was there during growth may be bonded otherwise. The search can move the defect by a bond or more, and to another place at each charge. Our plane-wave PAW DFT code relaxed each charge at fixed volume and spin, first in r²SCAN (500 eV) from distorted starts and from the neighbouring charges' structures, and then in HSE06 (450 eV) from the best of those, at the k-point (¼, ¼, ¼), with Γ too for the band edges. Spin–orbit coupling and zero-point motion are left out. Charged cells have Kumagai and Oba's correction, and vertical levels that of Gake et al., both in our own code, with the film's dielectric constants from perturbation theory in r²SCAN, at Γ in one to three of its cells.", "known_error": "In our tests, mostly on vacancies, H and main-group guests in oxides and nitrides, a site's thermodynamic level in HSE06 moved by 0.05 eV in VASP at the same structures (root mean square), by 0.2 in a cell four times as large, and by 0.2 with 60% more starts, which moved a mean of six sites by 0.1. Most hardly moved, and a few by 1 eV or more. Those starts moved HSE06's vertical levels by 0.4 eV, and formation energies in both HSE06 and r²SCAN by 0.2, apart from two sites in Si₃N₄. Where we compared them, HSE06's gaps of such cells lay from about 1.5 eV under measured ones (SiO₂ and AlN) to about 1 over (Nb₂O₅), so whether a level near an edge is in a real film's gap isn't settled.", "check_against_measurements": "In HSE06, eleven vertical levels in amorphous oxides were 0.9 eV from measured absorption, photoemission and detrapping energies (root mean square), which misses our bar of 0.6, though an absorption also has the attraction that these leave out. The error in a change was 1.2 eV, against 2.1 for predicting none. HSE06's thermodynamic levels in two silicate glasses failed against redox potentials in melts: under 80% of pairs were in order, and changes were worse than predicting none. A melt compensates each charge and these cells don't, and the errors follow the defect's charge, by about 1 eV for each unit.", "warnings": ["Some of these results are doubtful; see the notes after them."], "definitions": "A level is the Fermi level at which two relaxed charges are equal in energy, whatever barrier lies between them. A vertical level keeps the atoms of its first charge, and has no attraction between electron and hole. Each method's edges are its own highest filled and lowest empty levels of the same cell with nothing added. They can be tail states, and they and the film's own traps can lie on the miscoordinated atoms that a fast quench leaves. U is the level at which a charge gains an electron less that at which it loses one. It is given only at sites where every carrier is on or beside the defect, and the spin on the Mg changes in both steps with no bond between anions made or broken, so its mean needn't be the difference of the mean levels. A carrier counts as spread if under about half of it lies in a sphere of 15 atoms' volume. So small a cell can't hold a shallow, hydrogen-like state. A state with no unpaired electron is spin-restricted. Each method has its own state of each charge, which is the lowest that it found, except that one with a spread carrier has to be 0.7 eV lower to count, and one with a carrier trapped elsewhere 0.5 eV. Charges that weren't tried can be lower, as the film itself can trap further carriers. A bond is any contact within 0.45 Å of the covalent radii's sum that no third atom bridges at over 80°. Formation energies have the Fermi level at the method's own valence edge, and exchange atoms with hcp Mg. They leave out what the glass itself gained, where undoing the defect shows a gain. If the Mg held all the change, its formal valence would be the charge. An atom's spin or share is that in its Voronoi cell.", "charges_tried": ["+2", "+1", "0"], "site": "1 of 6", "place_angstrom": [3.33, 2.61, 9.2], "the_host_cells_atoms_by_number_of_bonds_in_r2scan": {"O": {"2": 72}, "Si": {"4": 36}}, "structure_before_relaxing_made_from_the_r2scan_host": {"lattice_angstrom": [[11.376, -0.183, 0.083], [-0.183, 11.779, 0.377], [0.083, 0.377, 11.96]], "positions_angstrom": {"O1": [1.97, 9.82, 11.91], "O2": [2.3, 9.64, 4.19], "O3": [10.48, 2.21, 10.49], "O4": [1.3, 4.61, 3.98], "O5": [5.87, 3.27, 6.01], "O6": [4.55, 8.43, 3.78], "O7": [4.61, 11.02, 4.01], "O8": [11.03, 9.3, 10.87], "O9": [1.16, 7.24, 3.78], "O10": [1.61, 10.75, 9.49], "O11": [3.93, 6.27, 11.7], "O12": [4.97, 10.13, 6.44], "O13": [10.45, 5.49, 7.13], "O14": [9.49, 6.19, 12.12], "O15": [6.29, 6.56, 4.25], "O16": [8.74, 8.62, 4.32], "O17": [3.85, 6.69, 9.14], "O18": [0.23, 9.35, 2.57], "O19": [5.28, 1.68, 1.22], "O20": [6.49, 10.69, 10.13], "O21": [9.2, 9.83, 6.56], "O22": [8.81, 4.47, 2.39], "O23": [4.32, 10.02, 8.95], "O24": [0.41, 2.1, 4.07], "O25": [6.4, 5.69, 6.76], "O26": [2.71, 11.08, 7.15], "O27": [5.01, 6.68, 1.91], "O28": [6.47, 3.86, 8.61], "O29": [10.86, 10.85, 0.69], "O30": [0.01, 9.15, 5.22], "O31": [6.12, 5.9, 10.27], "O32": [1.33, 6.48, 8.06], "O33": [1.57, 1.25, 7.79], "O34": [4.58, 4.18, 1.63], "O35": [8.68, 10.7, 11.4], "O36": [2.53, 0.57, 12.23], "O37": [7.26, 2.81, 3.79], "O38": [0.4, 1.68, 1.44], "O39": [8.39, 0.94, 9.36], "O40": [8.34, 3.88, 6.79], "O41": [9.13, 7.06, 2.36], "O42": [0.98, 3.34, 6.29], "O43": [11.14, 4.56, 11.08], "O44": [3.51, 9.99, 1.9], "O45": [5.22, 8.38, 10.73], "O46": [10.27, 3.97, 5.01], "O47": [10.62, 11.44, 3.35], "O48": [2.98, 8.46, 7.41], "O49": [6.85, 8.41, 2.46], "O50": [8.49, 4.7, 10.19], "O51": [8.59, 6.02, 5.35], "O52": [1.84, 8.19, 9.87], "O53": [10.85, 8.11, 7.69], "O54": [10.34, 6.46, 9.56], "O55": [6.0, 0.86, 5.24], "O56": [10.48, 1.89, 7.87], "O57": [2.49, 5.82, 1.98], "O58": [6.36, 3.37, 11.1], "O59": [7.77, 2.43, 1.17], "O60": [2.82, 2.29, 1.79], "O61": [9.56, 1.97, 2.91], "O62": [0.11, 10.85, 7.28], "O63": [9.08, 9.69, 2.03], "O64": [10.58, 11.65, 9.97], "O65": [0.95, 3.55, 8.92], "O66": [7.04, 0.82, 11.59], "O67": [11.23, 5.51, 2.11], "O68": [4.67, 2.54, 3.69], "O69": [4.29, 10.86, 11.42], "O70": [7.08, 10.49, 5.05], "O71": [1.66, 2.88, 11.32], "O72": [7.17, 8.11, 6.27], "Si73": [8.43, 8.43, 2.76], "Si74": [10.99, 1.27, 2.9], "Si75": [2.52, 7.44, 8.6], "Si76": [9.83, 5.47, 10.72], "Si77": [10.29, 10.69, 11.25], "Si78": [1.83, 1.63, 0.7], "Si79": [5.08, 9.95, 10.34], "Si80": [6.75, 4.14, 7.05], "Si81": [5.96, 2.37, 4.67], "Si82": [9.43, 4.84, 6.08], "Si83": [3.73, 9.78, 3.46], "Si84": [5.6, 11.08, 5.29], "Si85": [8.33, 2.94, 2.59], "Si86": [7.11, 6.62, 5.65], "Si87": [11.09, 6.58, 8.14], "Si88": [2.96, 10.51, 0.49], "Si89": [1.41, 11.43, 8.04], "Si90": [4.35, 2.66, 2.11], "Si91": [10.75, 9.39, 6.72], "Si92": [0.4, 3.38, 10.44], "Si93": [3.75, 9.9, 7.46], "Si94": [4.8, 6.82, 10.46], "Si95": [0.4, 3.55, 4.8], "Si96": [1.25, 9.54, 10.5], "Si97": [0.92, 8.83, 3.95], "Si98": [9.98, 1.26, 9.28], "Si99": [6.57, 1.88, 0.26], "Si100": [9.66, 5.68, 1.75], "Si101": [1.19, 5.85, 2.94], "Si102": [0.66, 2.57, 7.66], "Si103": [8.03, 9.31, 5.59], "Si104": [5.67, 7.51, 3.1], "Si105": [7.53, 11.69, 10.82], "Si106": [10.56, 10.31, 2.19], "Si107": [3.94, 5.63, 1.33], "Si108": [6.88, 4.48, 10.05], "Mg109": [3.33, 2.61, 9.2]}}, "gap_in_hse06_ev": 7.56, "gap_in_r2scan_ev": 6.42, "levels": [{"charges": "+2/+1", "above_valence_edge_in_hse06_ev": 4.52, "below_conduction_edge_in_hse06_ev": 3.04, "above_valence_edge_in_r2scan_ev": 3.6}, {"charges": "+1/0", "above_valence_edge_in_hse06_ev": 4.87, "below_conduction_edge_in_hse06_ev": 2.69, "above_valence_edge_in_r2scan_ev": 4.21}], "vertical_levels": [{"from_charge": "+2", "to_charge": "+1", "above_valence_edge_in_hse06_ev": 6.36, "below_conduction_edge_in_hse06_ev": 1.2}, {"from_charge": "+1", "to_charge": "+2", "above_valence_edge_in_hse06_ev": 2.07, "below_conduction_edge_in_hse06_ev": 5.49}, {"from_charge": "+1", "to_charge": "0", "above_valence_edge_in_hse06_ev": 6.29, "below_conduction_edge_in_hse06_ev": 1.27}, {"from_charge": "0", "to_charge": "+1", "above_valence_edge_in_hse06_ev": 3.7, "below_conduction_edge_in_hse06_ev": 3.86}], "u_by_charge_in_hse06_ev": {"+1": 0.35}, "states_in_hse06": [{"charge": "+2", "unpaired_electrons": 0, "lowest_of_the_charges_tried_at_fermi_levels": "below 4.52 eV", "formation_energy_in_r2scan_ev": -5.94, "correction_included_in_hse06_ev": 1.97, "bonds_of_the_added_Mg": "O at 2.02, O at 2.03, O at 2.07, O at 2.07, O at 2.13 Å", "unpaired_electrons_tried_in_either_method": [0], "starts": {"HSE06": 1, "r²SCAN": 8}, "largest_force_ev_per_angstrom": 0.034, "relaxed_positions_of_atoms_that_moved_over_0.15_angstrom": {"O2": [2.38, 9.54, 4.3], "O3": [10.16, 2.46, 10.32], "O6": [4.56, 8.49, 3.48], "O10": [1.63, 10.88, 9.58], "O27": [5.13, 6.56, 1.86], "O33": [1.59, 1.24, 8.0], "O36": [2.43, 0.59, 11.88], "O39": [8.41, 0.75, 9.21], "O41": [9.2, 6.97, 2.53], "O44": [3.3, 10.34, 2.0], "O50": [8.45, 4.85, 10.21], "O60": [2.82, 2.17, 1.64], "O63": [9.21, 9.56, 1.97], "O64": [10.76, 11.93, 10.27], "O71": [1.36, 2.64, 11.17], "Si76": [9.78, 5.6, 10.76], "Si92": [0.16, 3.49, 10.38], "Mg109": [1.6, 0.92, 10.05]}}, {"charge": "+1", "unpaired_electrons": 1, "carriers": "on or beside the defect", "lowest_of_the_charges_tried_at_fermi_levels": "above 4.52 eV and below 4.87 eV", "formation_energy_in_r2scan_ev": -2.34, "correction_included_in_hse06_ev": 0.56, "bonds_of_the_added_Mg": "O at 2.21, O at 2.25, O at 2.33 Å", "atoms_with_most_spin": [{"atom": "Mg109", "spin": 0.73}], "unpaired_electrons_tried_in_either_method": [1], "starts": {"HSE06": 2, "r²SCAN": 14}, "largest_force_ev_per_angstrom": 0.037, "relaxed_positions_of_atoms_that_moved_over_0.15_angstrom": {"O65": [1.02, 3.41, 8.91], "O71": [1.65, 2.76, 11.19], "Mg109": [2.93, 2.36, 9.44]}}, {"charge": "0", "unpaired_electrons": 0, "carriers": "on or beside the defect", "lowest_of_the_charges_tried_at_fermi_levels": "above 4.87 eV", "formation_energy_in_r2scan_ev": 1.86, "bonds_of_the_added_Mg": "none", "unpaired_electrons_tried_in_either_method": [0, 2], "starts": {"HSE06": 1, "r²SCAN": 24}, "largest_force_ev_per_angstrom": 0.018, "relaxed_positions_of_atoms_that_moved_over_0.15_angstrom": {"Mg109": [4.3, 1.95, 8.95]}}], "notes_on_the_results": {"warnings": ["HSE06 often shares a hole between two O in silica, as at five of our six sites of Al there, where spin resonance finds it on one."]}}